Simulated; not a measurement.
{"formula": "Co2(C14H14N4)(C8H5O4N)2·2H2O", "space_group": "P-1", "property": "a calculation that gave no result", "of": {"calculation": "a calculation of field gradients", "settings": {"element": "Co", "spin_orbit": false}}, "method": {"name": "a calculation of field gradients, for the crystal as relaxed in r²SCAN+rVV10", "program": "dft"}, "notes": ["The remaining notes are on the crystal's structure and ground state.", "Without a U, the gap in r²SCAN+rVV10 of a compound with moments on an open d shell can be several times too narrow.", "r²SCAN+rVV10 can choose the wrong magnetic order, or give one to a crystal that really has none."], "caution": "The crystal's structure or ground state is in some doubt; see the notes after the results.", "structure": {"cell": {"a": 6.49, "b": 10.105, "c": 12.09, "alpha": 108.7, "beta": 102.52, "gamma": 100.74}, "sites": [["N", "2i", 0.1379, 0.4656, 0.3458], ["N", "2i", 0.1712, 0.745, 0.0346], ["N", "2i", 0.3257, 0.6424, 0.5219], ["H", "2i", -0.0223, 0.168, 0.7819], ["H", "2i", 0.0794, 0.6762, 0.0634], ["H", "2i", 0.0969, 0.295, 0.4139], ["H", "2i", 0.1292, 0.8406, 0.0572], ["H", "2i", 0.2453, 0.6835, 0.3565], ["H", "2i", 0.2008, 0.9746, 0.5946], ["H", "2i", 0.2314, 0.2049, 0.1317], ["H", "2i", 0.2431, 0.1517, 0.4951], ["H", "2i", 0.3355, 0.5184, 0.6365], ["H", "2i", 0.3547, 0.8155, 0.6806], ["H", "2i", 0.3982, 0.3537, 0.147], ["H", "2i", 0.3628, 0.5559, 0.0957], ["H", "2i", 0.3951, 0.2182, 0.3377], ["H", "2i", 0.482, 0.986, 0.0912], ["Co", "2i", 0.032, 0.6428, 0.8368], ["C", "2i", 0.0762, 0.9422, 0.8348], ["C", "2i", 0.1527, 0.1857, 0.8175], ["C", "2i", 0.1667, 0.4089, 0.4351], ["C", "2i", 0.2081, 0.4411, 0.8347], ["C", "2i", 0.2358, 0.607, 0.4011], ["C", "2i", 0.2317, 0.077, 0.8433], ["C", "2i", 0.2838, 0.5174, 0.5452], ["C", "2i", 0.2985, 0.3183, 0.8405], ["C", "2i", 0.3315, 0.9848, 0.5525], ["C", "2i", 0.3552, 0.0845, 0.4962], ["C", "2i", 0.3967, 0.7695, 0.09], ["C", "2i", 0.446, 0.7879, 0.6143], ["C", "2i", 0.4567, 0.0987, 0.888], ["C", "2i", 0.4762, 0.8992, 0.5571], ["C", "2i", 0.4759, 0.6598, 0.1153], ["O", "2i", 0.0169, 0.4361, 0.8465], ["O", "2i", 0.1108, 0.0524, 0.1547], ["O", "2i", 0.1502, 0.8318, 0.8209], ["O", "2i", 0.2441, 0.2976, 0.119], ["O", "2i", 0.3161, 0.5521, 0.8241]], "relaxed_in": "r²SCAN+rVV10", "starting_structure": "a measured one from the Crystallography Open Database"}, "ground_state": {"method": "r²SCAN+rVV10", "program": "dft", "energy_above_hull_meV_per_atom": 167, "magnetic_order": "antiferromagnetic", "kind_of_order_is_decided_in_this_method": false}, "notes_on_the_results": {"notes": ["The electrons settled in another state when they were calculated again.", "The remaining notes are on the crystal's structure and ground state.", "The magnetic order is undecided, since the lowest states are too close to rank with confidence."]}, "run_times": {"this_calculation": ["r²SCAN+rVV10 single point with electric field gradients (76 atoms, 72 k-points, spin-polarised): 7.6 min on 32 vCPUs (AMD EPYC).", "r²SCAN+rVV10 single point with electric field gradients (76 atoms, 72 k-points, spin-polarised): 17 min on 16 vCPUs (AMD EPYC).", "Together these used 8.5 vCPU-hours."]}}